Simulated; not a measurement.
{"formula": "Pd3CuZn6", "space_group": "P2_1/m", "property": "Bader charges", "method": {"name": "r²SCAN, with Bader's analysis of the density", "program": "our DFT code", "known_error": "In our tests on over 100 crystals, our DFT code's and VASP's mean charges of an element differed by 0.01 e in the median, and by about 0.3 e at most, in perchlorates, where our DFT code's match a calculation with all the electrons."}, "notes": ["Sites are numbered by element in the order of the structure's list, and are given only where an element's atoms differ by 0.05 e or more.", "A Bader charge is not an oxidation state: in a salt it's usually smaller, and in an alloy it also counts how the atoms share the space.", "Our own script averages the atoms' charges, and gives any maximum of the density on a bond between two like atoms of a non-metal or metalloid to those atoms.", "Electrons between the atoms, as in an electride, count as an atom's unless the density has a maximum there."], "values": {"mean_charges_e": {"Pd": -0.55, "Cu": -0.12, "Zn": 0.3}, "charges_of_unlike_sites_e": {"Pd1": -0.51, "Pd2": -0.6, "Pd3": -0.55, "Zn1": 0.29, "Zn2": 0.3, "Zn3": 0.31, "Zn4": 0.23, "Zn5": 0.26, "Zn6": 0.4}, "mean_basin_volumes_Å3": {"Pd": 17.0, "Cu": 12.8, "Zn": 12.2}}, "structure": {"cell": {"a": 7.163, "b": 4.355, "c": 9.427, "beta": 111.49}, "sites": [["Pd", "2e", 0.0791, 0.25, 0.2221], ["Pd", "2e", 0.2985, 0.25, 0.0193], ["Pd", "2e", 0.6714, 0.25, 0.6195], ["Cu", "2e", 0.8938, 0.25, 0.4318], ["Zn", "2e", 0.0798, 0.25, 0.7154], ["Zn", "2e", 0.2749, 0.25, 0.5222], ["Zn", "2e", 0.4888, 0.25, 0.3245], ["Zn", "2e", 0.5, 0.25, 0.8314], ["Zn", "2e", 0.697, 0.25, 0.1399], ["Zn", "2e", 0.8939, 0.25, 0.9239]], "relaxed_in": "r²SCAN", "starting_structure": "a calculated one from the Alexandria database"}, "ground_state": {"method": "r²SCAN", "program": "our DFT code", "energy_above_hull_meV_per_atom": 28, "magnetic_order": "none"}, "run_times": {"this_property": ["Our DFT code, r²SCAN single point with Bader charges (20 atoms, 324 k-points): 45 s on 16 vCPUs (Intel Xeon)."]}}